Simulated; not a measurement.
{"formula": "C12H24AgI3S6", "space_group": "C2/m", "property": "refractive index and optical absorption", "method": {"name": "r²SCAN+rVV10 by independent particles, moved to HSE06's gap, without excitons, local fields, phonons or spin–orbit coupling", "program": "dft", "known_error": "In our tests on three crystals of molecules or rare-gas atoms the refractive index was 6 to 9% too high, partly because their relaxed cells are denser than the measured ones."}, "notes": ["Local fields, which are strong in a molecule or a molecular ion, would lower the index most along its bonds, and can halve the birefringence. If p, d or f levels of I form a band edge, spin–orbit coupling mixes them, which can brighten a weak or forbidden transition, though not one that parity forbids, and can shrink the spread between polarisations.", "The onsets rest on HSE06's gap, which is too narrow in such crystals, and leave out excitons, which lower a real edge and so take back much of that error, or reverse it. In our two tests, that gap lay 0.3 and 0.4 eV above the measured edge of absorption.", "Coordinates of k are in the reciprocal axes of the conventional cell.", "The remaining notes are on the crystal's structure and ground state.", "r²SCAN+rVV10 puts Cu's and Ag's filled d levels too high, so such a compound's gap is typically 0.6 to 1.1 eV too narrow, and can close."], "values": {"refractive_index_at_long_wavelengths": 1.98, "electronic_permittivity": 3.91, "refractive_index_at_589_nm": 2.09, "refractive_index_at_589_nm_by_polarisation": {"at 3° from c": 1.84, "along b": 1.89, "nearly perpendicular to the bc plane": 2.47}, "birefringence_at_long_wavelengths": 0.447, "birefringence_at_589_nm": 0.634, "abbe_number": null, "onset_of_direct_absorption_at_1_per_μm_eV": 2.4, "onset_above_band_gap_eV": 0.38, "onset_of_direct_absorption_at_10_per_μm_eV": 3.57, "direct_absorption_at_589_nm_per_μm": 0.76, "efficiency_of_an_ideal_solar_cell_0.5_μm_thick_by_direct_absorption_percent": 5.0}, "structure": {"cell": {"a": 18.493, "b": 11.673, "c": 5.161, "beta": 96.11}, "sites": [["Ag", "2a", 0, 0, 0], ["C", "8j", 0.0414, 0.2864, 0.0151], ["C", "8j", 0.1661, 0.158, 0.1852], ["C", "8j", 0.1796, 0.1218, 0.9105], ["H", "8j", 0.0621, 0.2684, 0.8286], ["H", "8j", 0.0625, 0.3694, 0.0845], ["H", "8j", 0.1659, 0.1915, 0.772], ["H", "8j", 0.1876, 0.0946, 0.3287], ["H", "8j", 0.1951, 0.2384, 0.2325], ["H", "8j", 0.2375, 0.103, 0.9083], ["S", "4i", 0.1294, 0, 0.7667], ["S", "8j", 0.0729, 0.1771, 0.2512], ["I", "2d", 0, 0.5, 0.5], ["I", "4i", 0.3409, 0, 0.4566]], "relaxed_in": "r²SCAN+rVV10", "starting_structure": "a measured one from the Crystallography Open Database"}, "ground_state": {"method": "r²SCAN+rVV10", "program": "dft", "energy_above_hull_meV_per_atom": 60, "magnetic_order": "none"}, "notes_on_the_results": {"notes": ["Every transition is moved up by 0.86 eV, which makes the least direct gap 2.06 eV, as in HSE06. The band gap in HSE06 is 2.03 eV, and without phonons nothing is absorbed between the two.", "The transition across r²SCAN+rVV10's least direct gap, at a point near k = (1.08, 0, −0.35), is forbidden or nearly so: its Kane energy 2|p|²/m is under 0.01 eV. The first transition at that point whose mean Kane energy is 1 eV or more lies 1.97 eV higher.", "Direct absorption that is under 1 per μm, but can still matter in a thick piece, begins at the least direct gap of 2.06 eV.", "Some polarisation reaches 1 per μm at 2.07 eV, and each has done so by 2.45 eV. But they don't all reach it at once until 4.59 eV.", "Up to 9 eV, the mean ε₂, smoothed by 0.1 eV, has peaks of 0.52 at 2.5 eV and 12 at 4.0 eV.", "Light of 589 nm lies above the direct gap, so the index there is the real part of a complex one, which we haven't tested and which can change fast with the wavelength. The mean index doesn't rise from 656 nm to 486, where it is 2.06 and 1.95, so it has no Abbe number.", "Sunlight (AM1.5G) offers 14.0 mA/cm² above the band gap of 2.03 eV, of which a film 500 nm thick on a mirror, with no reflection at its front, absorbs 3.2. With only the radiative loss of a perfect absorber with that gap, a film's efficiency would be 5.0%."]}, "run_times": {"this_property": ["HSE06 single point with band energies (46 atoms, 36 k-points, bands at 6 k-points): 68 s on 32 vCPUs (Intel Xeon).", "r²SCAN+rVV10 single point with independent-particle optics (46 atoms, 36 k-points, 214 bands, k·p interpolation between the k-points): 23 s on 16 vCPUs (AMD EPYC).", "r²SCAN+rVV10 single point with independent-particle optics (46 atoms, 36 k-points, 1 k-point for the optics, 57 empty bands): 13 s on 16 vCPUs (AMD EPYC).", "Together these used 46 vCPU-minutes."]}}